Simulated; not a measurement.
{"formula": "YBO3", "space_group": "Pnma", "property": "band gap", "method": {"name": "HSE06, without phonons or spin–orbit coupling, but for the values that name the coupling", "program": "dft"}, "structure": {"cell": {"a": 6.447, "b": 8.387, "c": 4.44}, "sites": [["Y", "4a", 0, 0, 0], ["B", "4c", 0.1322, 0.25, 0.4711], ["O", "4c", 0.0322, 0.25, 0.1991], ["O", "8d", 0.1806, 0.1059, 0.6046]], "relaxed_in": "r²SCAN", "starting_structure": "a calculated one from the Materials Project"}, "values": {"band_gap_eV": 6.67, "gap_type": "direct", "valence_top_at": "Γ", "conduction_bottom_at": "Γ", "least_direct_gap_eV": 6.67, "band_gap_with_spin_orbit_eV": 6.67}, "ground_state": {"method": "r²SCAN", "program": "dft", "energy_above_hull_meV_per_atom": 44, "band_gap_eV": 5.52, "magnetic_order": "none"}, "notes_on_the_results": {"notes": ["Spin–orbit coupling doesn't change the gap in r²SCAN on this structure, and so is taken not to change HSE06's.", "The remaining notes are on the crystal's structure and ground state.", "The crystal lies 44 meV per atom above another structure of this formula, one from the Materials Project in space group Cmcm."], "on_the_method": {"known_error": "In our tests on 19 crystals other than halides to which it gave over 6 eV, HSE06 missed the measured gap, mostly an edge of absorption, by 0.65 eV on average, and was usually too narrow."}}, "run_times": {"this_property": ["HSE06 single point with band energies (20 atoms, 45 k-points, bands at 7 k-points): 22 s on 16 vCPUs (AMD EPYC).", "r²SCAN+SOC single point with band energies (20 atoms, 54 k-points, with a search for the band edges over many further k-points): 14 s on 16 vCPUs (Intel Xeon).", "Together these used 9.6 vCPU-minutes.", "Of these, the runs added for a study of the band edges with spin–orbit coupling (methods run: r²SCAN+SOC) used 3.7 vCPU-minutes.", "A calculation may also rest on runs that weren't added for it."]}}